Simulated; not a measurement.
{"formula": "Ca3AlN3", "space_group": "P2_1/c", "property": "point defect", "of": {"defect": "Al vacancy"}, "method": {"name": "r²SCAN supercell at one k-point, searched from several starting structures in PBEsol, corrected for its size, and set against HSE06's band edges", "program": "VASP 6.6.1, with our DFT code for the band edges and the permittivity, our DFT code for the search for higher spins, and pydefect 0.10.1 for the correction"}, "notes": ["Charges from +3 to −3 were calculated, in a supercell of 112 atoms whose images lie 12.2 Å apart. There, at one mean-value k-point, away from Γ, VASP relaxed 54 defect structures with PBEsol, and then, with r²SCAN, the best at each charge that the defect held. A relaxation stops, often at its first step in the second functional, once it is predicted to gain under 4 meV more in the first or 8 meV in the second, and that gain is counted. One that runs out of steps may have up to 50 meV left. The size correction (after Kumagai and Oba) uses a static permittivity of 15 to 22 by axis.", "At a charge of −1 or above, the vacancy's holes can bond the anions around it in many ways. So further starting structures brought those anions together, or moved one towards the empty site. The most promising new structures, if any, were also relaxed in r²SCAN, and count where it finds them clearly lower. A still lower one isn't ruled out.", "The remaining notes are on the crystal's structure and ground state.", "The gap in r²SCAN is typically 20 to 30% too narrow, by our tests."], "values": {"host_band_gap_eV": 3.64, "stable_charges": null, "transition_levels": [{"charges": "+3/+1", "above_valence_band_eV": null, "below_conduction_band_eV": null}, {"charges": "+1/0", "above_valence_band_eV": null, "below_conduction_band_eV": null}, {"charges": "0/-3", "above_valence_band_eV": 1.64, "below_conduction_band_eV": 2.0}], "formation_energy_with_fermi_level_at_valence_band_top_eV": {"+3": 0.72, "+2": 1.94, "+1": null, "0": 4.36, "-1": 6.26, "-2": 7.67, "-3": 9.28}, "formation_energy_with_fermi_level_in_mid_gap_eV": 3.82, "growth_for_these_energies": {"favours_the_defect": "most", "chemical_potentials_from_elements_at_0_K_eV": {"Al": -2.67}, "in_equilibrium_with": ["N₂ gas at 1000 K and 1 bar", "solid Ca₃N₂ from the Materials Project"]}, "opposite_growth": {"chemical_potentials_from_elements_at_0_K_eV": {"Al": -1.91}, "in_equilibrium_with": ["solid Ca₃Al₂N₄ from the Materials Project", "solid Ca₂N from the Materials Project"], "adds_to_formation_energy_eV": 0.76}, "unpaired_electrons": {"+3": 0, "+1": null, "0": 1, "-3": 0}, "capture_of_a_carrier": {"charge_before": -1, "captures": "hole", "zero_phonon_line_eV": 1.91, "relaxation_energy_eV": 1.31, "mean_phonon_energy_meV": null, "huang_rhys_factor": null, "classical_barrier_to_nonradiative_capture_eV": null, "emission_peak_if_radiative_eV": null, "emission_width_at_300_K_eV": null}}, "structure": {"cell": {"a": 6.854, "b": 6.099, "c": 9.761, "beta": 93.83}, "sites": [["Ca", "4e", 0.076, 0.1419, 0.1495], ["Ca", "4e", 0.3529, 0.7175, 0.8047], ["Ca", "4e", 0.3729, 0.2069, 0.9238], ["Al", "4e", 0.1601, 0.5904, 0.0601], ["N", "4e", 0.1033, 0.0389, 0.3823], ["N", "4e", 0.2585, 0.6242, 0.5288], ["N", "4e", 0.3397, 0.0685, 0.6762]], "relaxed_in": "r²SCAN", "starting_structure": "a calculated one from the Materials Project"}, "ground_state": {"method": "r²SCAN", "program": "our DFT code", "energy_above_hull_meV_per_atom": 0, "magnetic_order": "none"}, "notes_on_the_results": {"notes": ["Aligned by the mean electrostatic potential, HSE06's valence-band top lies 0.52 eV below r²SCAN's, and its conduction-band bottom 0.01 eV above r²SCAN's, whose gap is 3.10 eV with the supercell's settings. Unless it is said below, a deep level stays put while those edges move, so its depth changes by that edge's shift.", "The level (0/−3) takes more than one electron at once (negative U), and there the charge −1 lies 0.27 eV higher and −2 lies 0.03 eV higher.", "At a charge of −3, its 4 nearest N (at first 1.88 to 1.95 Å away) move by 0.2 to 0.4 Å outwards. At a charge of 0, with one unpaired electron and 77% of the atoms' spin on two N, one N atom nearby moves 2.3 Å, into the empty site, and then has 1 N at 1.31 Å. At a charge of +1, with two unpaired electrons and 79% of the atoms' spin on two N, one N atom nearby moves 2.3 Å, into the empty site, and then has 1 N at 1.27 Å. At a charge of +3, one N atom nearby moves 1.8 Å, into the empty site, and then has 2 N at 1.32 to 1.35 Å.", "Where a closed shell's last filled and first empty orbitals lay close in energy and were at least partly localised, our DFT code relaxed it in r²SCAN both without spin and as a triplet. For the charge of +1, where they lay 0.80 eV apart, the triplet was then relaxed in VASP too, and there it lies 0.08 eV lower than the closed shell, and so takes its place. So the spin at +1 is unsure in r²SCAN. No state with opposed spins and no net moment was sought.", "At a charge of −1 the defect can capture a hole from the valence-band top, which frees 1.91 eV. The atoms then rearrange, by 10.4 amu^½ Å in mass-weighted distance, and give 1.31 eV to phonons, so the emission peaks at 0.60 eV. Of that relaxation, 0.21 eV is the correction for the cell's size, mostly for the ions' polarisation beyond it. The motion and its forces are only those within the cell. An atom moves by 1.5 Å or more, so that distance is too long if a like site lies nearer. By the forces that set off that motion, the phonons' mean energy is 19 meV, and so the Huang–Rhys factor is 69. That makes the band 0.37 eV wide at half its height in the cold, and 0.63 eV at 300 K. The two states' parabolas cross 0.07 eV up, which is the classical barrier to capture without light. Any error in HSE06's gap passes into these energies. This capture is at the level (0/−1), 1.91 eV above the valence-band top and 1.73 eV below the conduction-band bottom. That isn't among the levels above, since the state at a charge of −1 seems to miss being stable by 0.27 eV (which isn't settled) where it comes nearest. In that state, with two unpaired electrons and 77% of the atoms' spin on three N, its 4 nearest N (at first 1.88 to 1.95 Å away) move by 0.1 to 0.3 Å outwards. One pair of parabolas doesn't describe so long a move, so the phonons' energy, the Huang–Rhys factor and the barrier can't be trusted. By these energies so much of what the capture frees goes to phonons that it would hardly give light, so its peak and width are only for information. The hole is taken from its band's edge, though by this method it first traps itself in this crystal, by 0.31 eV, which would lower the zero-phonon line by as much. In our tests in GaN, this method's emission peaks were 0.15 to 0.9 eV too low.", "This method gives each carrier all of its band edge's move from r²SCAN to HSE06, or none of it, though a carrier may really take a part. Carriers that several atoms near the defect share are given none, which may leave the calculated state too low at a charge of +3, +1, −1 and −2. So the energy at a charge of +1 turns on that, and isn't settled. That leaves the list of stable charges and the levels (+3/+1) and (+1/0) unsettled.", "With the Fermi level at the conduction-band bottom, Ca on Al's site and a distant vacancy of Ca together seem to cost less, so there this vacancy may turn into such a pair. With the Fermi level at the valence-band top, N on Al's site and a distant vacancy of N together seem to cost less, so there this vacancy may turn into such a pair.", "These numbers aren't settled, and are only for information. The charges that came out stable are +3, +1, 0 and −3. With the Fermi level at the valence-band top, the formation energy came out at 3.02 eV at a charge of +1. Counted from the valence-band top, the runs put the level (+3/+1) at 1.15 eV and the level (+1/0) at 1.34 eV.", "N₂ is taken as no richer than at 1000 K and 1 bar, and all else is at 0 K. With the Fermi level less than 0.55 eV below the conduction-band bottom its energy is below zero, so it would form until it had pushed the Fermi level back.", "Each charge's spin was chosen at a k-point that splits degenerate levels, and in PBEsol unless another came close there or a triplet was run as above, so a higher one may be the true one. Only the nearest neighbours are listed, so longer bonds may be left out. HSE06 often makes so wide a gap too narrow, by a few tenths of an eV or, in the widest, by over 2 eV, so levels may lie further from one edge or both than is given, and one just inside the true gap may be missed. The edges' error also passes into the formation energies of charged states, and of those with a shallow or localised carrier."], "on_the_method": {"known_error": "This sort of defect wasn't checked systematically, but donors' levels deeper than 0.1 eV were 0.4 eV from measured ones on average, and anion vacancies' 0.6 eV; formation energies were 0.5 eV off for Schottky and Frenkel pairs, nearly all in halides, and a like calculation of neutral oxygen vacancies was 0.8 eV off."}}, "run_times": {"this_property": ["Our DFT code, r²SCAN single point (28 atoms, 24 k-points): 16 s on 4 vCPUs (AMD EPYC).", "Our DFT code, HSE06 single point with band energies (28 atoms, 18 k-points, bands at 6 k-points): 2.1 min on 16 vCPUs (AMD EPYC).", "Our DFT code, r²SCAN single point with band energies (28 atoms, 48 k-points, bands at 4 k-points): 11 s on 16 vCPUs (AMD EPYC).", "Our DFT code, r²SCAN DFPT Γ-point phonons, permittivity and Born charges with their ground state (28 atoms, 24 k-points, further k-points of its own for the field's response): 81 s on 16 vCPUs (AMD EPYC).", "pydefect, finite-size charge corrections, 67 runs: 1 to 4 s each on 4 vCPUs, summing to 2.5 min.", "Our DFT code, r²SCAN relaxation of a supercell's atoms, to compare its spins, 2 runs (111 atoms, 1 k-point): 1.9 min (2 steps) and 10 min (spin-polarised, 7 steps) on 4 vCPUs (Intel Xeon).", "Its runs, timed or not, include those on the perfect crystal, and any on an element, but not those behind its hull of competing phases."]}}